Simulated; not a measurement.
{"formula": "Nb2CrFe", "space_group": "P4/mmm", "property": "Bader charges", "method": {"name": "r²SCAN, with Bader's analysis of the density", "program": "our DFT code", "known_error": "In our tests on over 100 crystals, our DFT code's and VASP's mean charges of an element differed by 0.01 e in the median, and by about 0.3 e at most, in perchlorates, where our DFT code's match a calculation with all the electrons."}, "notes": ["A Bader charge is not an oxidation state: in a salt it's usually smaller, and in an alloy it also counts how the atoms share the space.", "Our own script averages the atoms' charges, and gives any maximum of the density on a bond between two like atoms of a non-metal or metalloid to those atoms.", "Electrons between the atoms, as in an electride, count as an atom's unless the density has a maximum there.", "The remaining notes are on the crystal's structure and ground state.", "r²SCAN puts the magnetic metals Cr, Fe and Co too low in energy beside many of their compounds, so one that has been made can seem unstable, most of all where that element is among its competing phases.", "r²SCAN can give a metal moments that are too large, or that the real one lacks, and can choose the wrong order."], "values": {"mean_charges_e": {"Nb": 0.56, "Cr": -0.31, "Fe": -0.82}, "mean_basin_volumes_Å3": {"Nb": 15.1, "Cr": 13.7, "Fe": 14.7}}, "structure": {"cell": {"a": 4.35, "c": 3.101}, "sites": [["Nb", "2e", 0, 0.5, 0.5], ["Cr", "1a", 0, 0, 0], ["Fe", "1c", 0.5, 0.5, 0]], "relaxed_in": "r²SCAN", "starting_structure": "a calculated one from the Alexandria database"}, "ground_state": {"method": "r²SCAN", "program": "our DFT code", "energy_above_hull_meV_per_atom": 124, "magnetic_order": "ferromagnetic"}, "run_times": {"this_property": ["Our DFT code, r²SCAN single point with Bader charges (4 atoms, 3,564 k-points, spin-polarised): 95 s on 4 vCPUs (Intel Xeon)."]}}